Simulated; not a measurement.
{"formula": "YMgAu6", "space_group": "C2/m", "property": "optical response and colour of a metal", "method": {"name": "r²SCAN", "program": "dft", "known_error": "In our tests on 21 metals, its reflectance near 633 nm missed the measured one by 4 percentage points in the median, but by 19 to 28 in copper, TiN and AuAl₂, and in an earlier test by 38 in VN."}, "notes": ["The spectrum is that of independent particles, without local fields or spin–orbit coupling. The free electrons' damping isn't calculated, but taken as 0.1 eV. The transitions between bands are smeared by 0.1 eV, and their lifetimes, which would smooth peaks and dips, are left out.", "A reflectance is a flat surface's at normal incidence, and the colour is that of its mirror reflection in daylight. They and ε are means over polarisations. The film is free-standing and has that mean ε, and the sunlight is AM1.5G. The sphere is far smaller than the wavelength, and a value for a range is a mean over photon energy.", "r²SCAN puts the filled d bands of Au too high, so any transitions from them begin too low, in a true metal by some tenths of an eV.", "The lowest plasmon is taken as the first energy at which ε₁ rises through zero with an ε₂ under 2, or under 5 if that zero is sharp."], "values": {"unscreened_plasma_energy_of_free_electrons_eV": 5.91, "least_unscreened_plasma_energy_over_polarisations_eV": 5.43, "polarisation_of_plasmon_and_onset": "in the direction in which the crystal conducts best", "lowest_plasmon_eV": null, "interband_onset_eV": null, "reflectance_percent": {"450 nm": 54, "550 nm": 65, "633 nm": 73, "650 nm": 74}, "permittivity_at_633_nm": {"ε1": -14, "ε2": 12}, "interband_ε2": {"0.5 eV": 76, "0.75 eV": 58, "1 eV": 42, "1.25 eV": 33, "1.5 eV": 24, "2 eV": 11, "3 eV": 7.2, "5 eV": 5.9}, "plasmonic_quality_−ε1/ε2_at_633_nm": 1.2, "colour_CIELAB": {"L*": 85, "a*": 2, "b*": 11, "C*": 11}, "sunlight_absorbed_by_an_opaque_piece_percent": 29, "daylight_through_a_10_nm_film_percent": 35, "width_of_hyperbolic_range_eV": 0.0, "absorption_of_a_small_sphere_in_water_um2_per_um3": {"400 to 700 nm": 26, "700 to 1350 nm": 3.3}, "mean_interband_ε2_from_800_to_2500_nm": 45}, "structure": {"cell": {"a": 9.163, "b": 4.29, "c": 8.556, "beta": 117.6}, "sites": [["Y", "2a", 0, 0, 0], ["Mg", "2c", 0, 0, 0.5], ["Au", "4i", 0.2459, 0, 0.8601], ["Au", "4i", 0.2497, 0, 0.384], ["Au", "4i", 0.4945, 0, 0.2539]], "relaxed_in": "r²SCAN", "starting_structure": "a calculated one from the Alexandria database"}, "ground_state": {"method": "r²SCAN", "program": "dft", "energy_above_hull_meV_per_atom": 38, "magnetic_order": "none"}, "notes_on_the_results": {"notes": ["The free electrons' plasma energy is 5.91 eV (6.2 along a, 6.1 along b and 5.4 perpendicular to the ab plane). The plasmon is given for light polarised in the direction in which the crystal conducts best. That polarisation's ε₁ first rises through zero at 10.06 eV, but with an ε₂ of 2.2 that is too damped to count as a plasmon. With such a loss a zero counts only if its width is under a fifth of its energy, and this one's width is 8.14 eV. That polarisation has no plasmon up to 23 eV.", "For light polarised in the direction in which the crystal conducts best, the ε₂ of the transitions between bands is already over 1 at 0.3 eV, the lowest energy that is looked at, so no onset is given.", "At 633 nm, depending on the polarisation, the reflectance runs from 71 to 74%, a contrast of 4 points by the unrounded values.", "The absorption of a small sphere of it in water has no strong, clear peak between 0.5 and 5 eV, but rises to 74 μm² per μm³ by 5 eV. The sphere's plasmon needs ε₁ near −3.5 and a small ε₂.", "From 6.17 eV to 6.67 eV, ε₁ is negative for one polarisation and positive for another. But to count as hyperbolic it has to be larger in size than ε₂ in both, and no such range is 0.05 eV wide. Within that stretch it comes nearest at 6.44 eV, where ε is −0.98 + 4.1i nearly perpendicular to the bc plane and 0.39 + 4.5i at 6° from c."]}, "run_times": {"this_property": ["r²SCAN single point with independent-particle optics (8 atoms, 400 k-points, 200-point k-mesh for the optics, 118 bands, k·p interpolation between the k-points): 1.9 min on 4 vCPUs (AMD EPYC)."]}}